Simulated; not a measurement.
{"molecule": "Zr(GeH3)Cl3", "what": "How trichloro(germyl)zirconium ionises, takes up an electron and breaks into ions, in the gas", "formula": "H3Cl3GeZr", "ligands": {"GeH3": "germyl"}, "about": "Each species is calculated as one molecule in vacuum, in its lowest form found. Molecules are chosen to fill series, and some have never been made.", "series": ["The ions of M(GeH3)Cl3, in the gas", "The ions of ZrCl3X, in the gas", "Ions by the loss of GeH3 from M(GeH3)Cl3, in the gas", "Ions by the loss of X from ZrCl3X, in the gas", "Ions by the loss of Cl from M(GeH3)Cl3, in the gas", "Ions by the loss of Cl from ZrCl3X, in the gas"], "method": {"program": "PySCF 2.15.1, with density fitting. Our own code converges most of its orbitals, by direct minimisation, moves the atoms, and does some of its sums in a faster order.", "structures": "Relaxed in ωB97X-D3(BJ) and def2-TZVP (def2-SVP on C and H past 12 atoms), with core potentials beyond Kr, and with diffuse s and p functions for an anion. Differences of its forces gave the harmonic vibrations. Hirshfeld's charges and spins rest on spherical, spin-restricted Hartree–Fock atoms in their ground configurations, with fractional fillings.", "search": "A neutral's shapes, conformers and spins were searched with the learned potential OrbMol-v2, and then with DFT. Each ion was relaxed in its likely spins, first in def2-SVP, from the neutral's structure, from forms that the potential proposed and, with up to 8 atoms, from stretched and bent ones. It's the lowest form that any start reached, even if its bonds changed. Other isomers weren't searched for, and may lie lower. For Zr(GeH3)Cl3⁺, a low form with other bonds that the search had passed over was then tried in ωB97M-V. Whatever its spin, such a further form is given only if, with the shared terms, it's over 0.05 eV below the first in ωB97M-V, and below it in another functional too.", "energies": "Differences of single points on those structures, with all electrons and scalar relativity (X2C), in x2c-TZVPPall with diffuse s, p and d functions (on H, x2c-TZVPall with a diffuse s). Each electronic state is the lowest found in ωB97X-D3(BJ), and the other methods start from it. Open shells are unrestricted, and so is a singlet where that was found to lower it. The main method is ωB97M-V, whose VV10 term is added after convergence, and B2GP-PLYP is a double hybrid. Each species has the spin that is lowest in ωB97M-V, unless all three other functionals put another lower. PBE0, and r²SCAN more so, tend to spread a hole or an extra electron too widely, which makes such ions too stable. An anion counts only if it holds its electron, in ωB97M-V and at its own structure, since the energy of one that doesn't depends on the basis.", "CCSD(T)": "On BHandHLYP's determinant of the same state, in x2c-QZVPPall with diffuse s to f functions (on H, x2c-TZVPPall with diffuse s and p). The empty orbitals are cut to the natural ones with fillings over about 10⁻⁴, and MP2 adds the rest. The valence is correlated, with the outer core of groups 1 to 12 and the filled d shell of groups 13 and 14. It isn't extrapolated to a complete basis.", "shared_terms": "Every method's value includes the same spin–orbit shift, from two-component X2C with Boettger's screening, in a split-valence basis, with 30% exact and 70% non-collinear Slater exchange, whose spin part is scaled where a transition metal's spin would otherwise change. In tests that scaling itself lowered a state by up to 0.14 eV (2% of an ionisation energy), and which states had it isn't recorded. The shift can also miss much of a degenerate level's lowering, which matters most in small radicals of heavy metals. Adiabatic values and thresholds are for 0 K, with the same unscaled zero-point energies. Vertical ones have none. An affinity is positive where the anion lies below the neutral.", "neutrals_whose_search_was_refined_in_PBE0-D3(BJ)_in_dft": ["Zr(GeH3)Cl3", "ZrCl3", "GeH3"]}, "checks_against_measurements": ["On 24 measured vertical ionisation energies of transition metals' compounds (d⁰ and d¹⁰ halides and oxides, metallocenes and two carbonyls), ωB97M-V is off by a mean of 0.22 eV (2.3%), which passes the limit of 5% that was set beforehand, as do its trends. It had no case like this one, so this counts as unchecked.", "On 23 measured adiabatic ionisation energies of transition metals' compounds (small oxides, carbonyls, Cp compounds and three monofluorides), ωB97M-V is off by a mean of 0.22 eV (2.9%), which passes the limit of 5% that was set beforehand, as do its trends. It had no case like this one, so this counts as unchecked.", "On 36 measured adiabatic electron affinities of transition metals' compounds (mostly oxides and carbonyls, with only two halides), ωB97M-V is off by a mean of 0.20 eV (9.8%), which passes the limit of 12% that was set beforehand, as do its trends. It had no case like this one, so this counts as unchecked.", "On 14 measured vertical detachment energies (two thirds of them of metal halides' closed-shell anions), ωB97M-V is off by a mean of 0.13 eV (2.7%), but that is too few to judge. It gave no value for 1 more. Its mean signed error is -2.0%, and its largest is 0.22 eV. Its differences between related molecules are 17% off, and 5 of the 5 that are clearly not zero have the right sign. The other methods' mean errors are PBE0-D3(BJ) 11.1% on 14, r²SCAN-D4 15.0% on 14, B2GP-PLYP-D3(BJ) 5.4% on 14, CCSD(T) 1.2% on 14.", "On 16 measured thresholds of dissociative ionisation (of halomethanes, three hydrides and three carbonyls), ωB97M-V is off by a mean of 0.25 eV (2.1%), which passes the limit of 3% that was set beforehand, as do its trends. It had no case like this one, so this counts as unchecked.", "Vertical affinities and the other thresholds have no check of their own."], "check_of_the_search": "120 of these molecules, of up to 25 atoms, were drawn at random and calculated again from other starts, with twice the search. Of 63 main-group ones, 59 kept their ionisation energies and adiabatic affinity within 0.05 eV (about 0.5% of an ionisation energy), and in 1 a value changed by over 0.2 eV or only one search found the ion. Of 57 with a transition metal, 54 kept their ionisation energies and adiabatic affinity within 0.05 eV (about 0.5% of an ionisation energy), and in none a value changed by over 0.2 eV or only one search found the ion.", "check_in_a_second_code": "Psi4 1.11 repeated ωB97M-V's single points for 56 small molecules drawn at random, from its own first guess and with no search for the electronic state. Of 99 adiabatic ionisation energies and affinities, 88 agree within 0.02 eV (about 0.2% of an ionisation energy, or 1% of an affinity), and 9 differ by over 0.1 eV. In 8 of those Psi4's total energies are the higher, as they would be if it stopped in a higher state. The median difference is 0.3 meV. ", "doubts": ["Some of these results are doubtful; see the notes after them."], "ionisation": {"vertical_ionisation_energy": {"eV": {"ωB97M-V": 9.56, "PBE0-D3(BJ)": 9.45, "r²SCAN-D4": 9.35, "B2GP-PLYP-D3(BJ)": 9.51, "CCSD(T)": 9.59}, "agreement": "They agree on its sign, and span 0.24 eV (3% of ωB97M-V's).", "of_which_eV": {"spin–orbit": 0.0}}, "adiabatic_ionisation_energy": {"the_ion_is": "rearranged", "eV": {"ωB97M-V": 8.84, "PBE0-D3(BJ)": 8.73, "r²SCAN-D4": 8.7, "B2GP-PLYP-D3(BJ)": 8.82, "CCSD(T)": 8.91}, "agreement": "They agree on its sign, and span 0.21 eV (2% of ωB97M-V's).", "of_which_eV": {"zero-point": -0.01, "spin–orbit": 0.0}}, "the_ion's_relaxation_from_the_neutral's_structure_in_ωB97M-V_eV": -0.72, "the_orbital_that_is_emptied_in_ωB97M-V": {"percent_on": {"Ge 4p": 51, "Zr 4d": 24, "H 1s": 11, "Zr 5s": 6, "beyond the free atoms' filled and partly filled shells": 6}, "rms_radius_Å": 1.7, "without_that_electron_it_is_a": "doublet"}, "notes": ["Zr(GeH3)Cl3⁺ has 1 new Zr–H contact at a bonding distance (2.19 Å).", "A spectrum is unlikely to show the adiabatic value, since that form is so unlike the neutral, and a barrier may lie between them.", "In ωB97M-V a doublet form of Zr(GeH3)Cl3⁺ with the neutral's bonds lies 0.03 eV higher at 0 K, and gives an ionisation energy of 8.87 eV."]}, "attachment": {"vertical_electron_affinity": {"eV": {"ωB97M-V": 1.45, "PBE0-D3(BJ)": 1.4, "r²SCAN-D4": 1.29, "B2GP-PLYP-D3(BJ)": 1.28, "CCSD(T)": 1.34}, "agreement": "They agree on its sign, and span 0.17 eV (12% of ωB97M-V's).", "of_which_eV": {"spin–orbit": 0.01}}, "adiabatic_electron_affinity": {"eV": {"ωB97M-V": 1.93, "PBE0-D3(BJ)": 1.83, "r²SCAN-D4": 1.78, "B2GP-PLYP-D3(BJ)": 1.74, "CCSD(T)": 1.8}, "agreement": "They agree on its sign, and span 0.19 eV (10% of ωB97M-V's).", "of_which_eV": {"zero-point": 0.04, "spin–orbit": 0.0}}, "anion's_vertical_detachment_energy": {"eV": {"ωB97M-V": 2.33, "PBE0-D3(BJ)": 2.24, "r²SCAN-D4": 2.13, "B2GP-PLYP-D3(BJ)": 2.15, "CCSD(T)": 2.2}, "agreement": "They agree on its sign, and span 0.20 eV (9% of ωB97M-V's).", "of_which_eV": {"spin–orbit": 0.0}}, "the_ion's_relaxation_from_the_neutral's_structure_in_ωB97M-V_eV": -0.45, "the_extra_electron's_orbital_in_the_relaxed_anion_in_ωB97M-V": {"percent_on": {"Zr 4d": 77, "Cl 3p": 10, "beyond the free atoms' filled and partly filled shells": 7}, "rms_radius_Å": 1.6, "without_that_electron_it_is_a": "singlet"}}, "breaking": {"a_threshold_is": "The least energy that an electron has to bring, for two parts at rest in their lowest forms. An ion can appear later than that, since no barrier or rate of breaking is calculated, and attachment happens only at the molecule's resonances, which aren't calculated either. A negative threshold means that the step gives out energy. To break a bond into neutrals or an ion pair, an electron usually has to excite the molecule first, which can take several eV more than the energy given. Only the breaks that are listed were calculated, and another, such as one within a ligand or the loss of H2 or HX, may need less.", "breaks": [{"parts": [{"species": "ZrCl3", "name": "zirconium trichloride", "spins": {"ZrCl3": "doublet", "ZrCl3⁺": "singlet", "ZrCl3⁻": "singlet"}, "in_ωB97M-V_eV": {"adiabatic ionisation energy": 7.89, "adiabatic electron affinity": 1.42}}, {"species": "GeH3", "name": "germyl radical", "spins": {"GeH3": "doublet", "GeH3⁺": "singlet", "GeH3⁻": "singlet"}, "in_ωB97M-V_eV": {"adiabatic ionisation energy": 7.9, "adiabatic electron affinity": 1.63}}], "thresholds": [{"bond dissociation energy at 0 K": "Zr(GeH3)Cl3 → ZrCl3 + GeH3", "eV": {"ωB97M-V": 2.27, "PBE0-D3(BJ)": 2.32, "r²SCAN-D4": 2.28, "B2GP-PLYP-D3(BJ)": 2.48, "CCSD(T)": 2.37}, "agreement": "They agree on its sign, and span 0.21 eV (9% of ωB97M-V's).", "of_which_eV": {"zero-point": -0.08, "spin–orbit": 0.0}}, {"dissociative ionisation": "e⁻ + Zr(GeH3)Cl3 → ZrCl3⁺ + GeH3 + 2 e⁻", "eV": {"ωB97M-V": 10.15, "PBE0-D3(BJ)": 10.13, "r²SCAN-D4": 10.05, "B2GP-PLYP-D3(BJ)": 10.3, "CCSD(T)": 10.25}, "agreement": "They agree on its sign, and span 0.25 eV (2% of ωB97M-V's).", "of_which_eV": {"zero-point": -0.06, "spin–orbit": 0.0}, "dissociation_energy_of_Zr(GeH3)Cl3⁺_into_these_in_ωB97M-V_eV": 1.32}, {"dissociative ionisation": "e⁻ + Zr(GeH3)Cl3 → ZrCl3 + GeH3⁺ + 2 e⁻", "eV": {"ωB97M-V": 10.16, "PBE0-D3(BJ)": 10.33, "r²SCAN-D4": 10.43, "B2GP-PLYP-D3(BJ)": 10.38, "CCSD(T)": 10.34}, "agreement": "They agree on its sign, and span 0.27 eV (3% of ωB97M-V's).", "of_which_eV": {"zero-point": -0.05, "spin–orbit": 0.0}, "dissociation_energy_of_Zr(GeH3)Cl3⁺_into_these_in_ωB97M-V_eV": 1.32}, {"dissociative attachment": "e⁻ + Zr(GeH3)Cl3 → ZrCl3⁻ + GeH3", "eV": {"ωB97M-V": 0.85, "PBE0-D3(BJ)": 1.03, "r²SCAN-D4": 0.99, "B2GP-PLYP-D3(BJ)": 1.18, "CCSD(T)": 0.91}, "agreement": "They agree on its sign, and span 0.33 eV (39% of ωB97M-V's).", "of_which_eV": {"zero-point": -0.1, "spin–orbit": 0.0}, "dissociation_energy_of_Zr(GeH3)Cl3⁻_into_these_in_ωB97M-V_eV": 2.78}, {"dissociative attachment": "e⁻ + Zr(GeH3)Cl3 → ZrCl3 + GeH3⁻", "eV": {"ωB97M-V": 0.64, "PBE0-D3(BJ)": 0.74, "r²SCAN-D4": 0.7, "B2GP-PLYP-D3(BJ)": 0.95, "CCSD(T)": 0.76}, "agreement": "They agree on its sign, and span 0.31 eV (48% of ωB97M-V's).", "of_which_eV": {"zero-point": -0.14, "spin–orbit": 0.0}, "dissociation_energy_of_Zr(GeH3)Cl3⁻_into_these_in_ωB97M-V_eV": 2.56}, {"ion pair": "e⁻ + Zr(GeH3)Cl3 → ZrCl3⁺ + GeH3⁻ + e⁻", "eV": {"ωB97M-V": 8.52, "PBE0-D3(BJ)": 8.56, "r²SCAN-D4": 8.47, "B2GP-PLYP-D3(BJ)": 8.78, "CCSD(T)": 8.64}, "agreement": "They agree on its sign, and span 0.31 eV (4% of ωB97M-V's).", "of_which_eV": {"zero-point": -0.12, "spin–orbit": 0.0}}]}, {"parts": [{"species": "Zr(GeH3)Cl2", "name": "dichloro(germyl)zirconium", "spins": {"Zr(GeH3)Cl2": "doublet"}, "notes": ["Its ions weren't calculated here."]}, {"species": "Cl", "name": "chlorine atom", "spins": {"Cl": "doublet", "Cl⁺": "triplet", "Cl⁻": "singlet"}, "in_ωB97M-V_eV": {"adiabatic ionisation energy": 12.99, "adiabatic electron affinity": 3.59}}], "thresholds": [{"bond dissociation energy at 0 K": "Zr(GeH3)Cl3 → Zr(GeH3)Cl2 + Cl", "eV": {"ωB97M-V": 5.07, "PBE0-D3(BJ)": 5.07, "r²SCAN-D4": 5.15, "B2GP-PLYP-D3(BJ)": 5.17, "CCSD(T)": 5.11}, "agreement": "They agree on its sign, and span 0.10 eV (2% of ωB97M-V's).", "of_which_eV": {"zero-point": -0.06, "spin–orbit": -0.04}}, {"dissociative ionisation": "e⁻ + Zr(GeH3)Cl3 → Zr(GeH3)Cl2 + Cl⁺ + 2 e⁻", "eV": {"ωB97M-V": 18.06, "PBE0-D3(BJ)": 18.05, "r²SCAN-D4": 18.18, "B2GP-PLYP-D3(BJ)": 18.05, "CCSD(T)": 18.01}, "agreement": "They agree on its sign, and span 0.17 eV (1% of ωB97M-V's).", "of_which_eV": {"zero-point": -0.06, "spin–orbit": -0.01}, "dissociation_energy_of_Zr(GeH3)Cl3⁺_into_these_in_ωB97M-V_eV": 9.22}, {"dissociative attachment": "e⁻ + Zr(GeH3)Cl3 → Zr(GeH3)Cl2 + Cl⁻", "eV": {"ωB97M-V": 1.48, "PBE0-D3(BJ)": 1.55, "r²SCAN-D4": 1.58, "B2GP-PLYP-D3(BJ)": 1.66, "CCSD(T)": 1.58}, "agreement": "They agree on its sign, and span 0.18 eV (12% of ωB97M-V's).", "of_which_eV": {"zero-point": -0.06, "spin–orbit": 0.0}, "dissociation_energy_of_Zr(GeH3)Cl3⁻_into_these_in_ωB97M-V_eV": 3.41}]}], "notes": ["Some or all of the channels that give an ion of Zr(GeH3)Cl2 are missing here, and they may need much less than those given."]}, "structures": [{"species": "Zr(GeH3)Cl3", "spin": "singlet", "in_ωB97X-D3(BJ)": {"parts": [{"part": "Zr", "count": 1, "Hirshfeld_charge_e": 0.57}, {"part": "GeH3", "count": 1, "distances_Å": {"Zr–Ge": 2.699}, "Hirshfeld_charge_e": -0.1}, {"part": "Cl", "count": 3, "distances_Å": {"Zr–Cl": 2.312}, "Hirshfeld_charge_e": -0.16}], "angles_degrees": {"Cl–Zr–Cl": [115], "Cl–Zr–Ge": [103]}, "zero_point_energy_eV": 0.726, "harmonic_wavenumbers_cm⁻¹": "59 63 77 88 94 97 248 327 329 394 448 448 789 896 896 2150 2156 2156", "atoms_Å": "Zr 0.000 0.000 0.000; Ge -1.731 0.734 1.937; H -0.994 1.142 3.225; H -2.593 1.931 1.502; H -2.689 -0.414 2.301; Cl 1.293 1.893 -0.298; Cl 1.111 -1.796 0.940; Cl -1.383 -0.529 -1.776"}}, {"species": "Zr(GeH3)Cl3⁺", "spin": "doublet", "⟨S²⟩_in_ωB97M-V": 0.75, "starts_relaxed": {"by the learned potential": 20, "by DFT": 9}, "in_ωB97X-D3(BJ)": {"parts": [{"part": "Zr", "count": 1, "Hirshfeld_charge_e": 0.7, "Hirshfeld_spin": 0.18}, {"part": "GeH3", "count": 1, "distances_Å": {"Zr–Ge": 2.857}, "Hirshfeld_charge_e": 0.5, "Hirshfeld_spin": 0.74}, {"part": "Cl", "count": 3, "distances_Å": {"Zr–Cl": 2.277}, "Hirshfeld_charge_e": -0.06, "Hirshfeld_spin": 0.02}], "angles_degrees": {"Cl–Zr–Cl": [115, 117], "Cl–Zr–Ge": [93, 94, 119]}, "zero_point_energy_eV": 0.719, "harmonic_wavenumbers_cm⁻¹": "39 47 65 68 100 105 181 266 373 422 478 480 786 810 1024 1805 2253 2291", "atoms_Å": "Zr 0.000 0.000 0.000; Ge -1.265 1.168 2.280; H -1.356 0.344 3.548; H -1.733 2.606 2.189; H -1.892 0.329 1.058; Cl 0.864 1.969 -0.747; Cl 1.370 -1.306 1.265; Cl -1.270 -1.128 -1.518"}}, {"species": "Zr(GeH3)Cl3⁻", "spin": "doublet", "⟨S²⟩_in_ωB97M-V": 0.75, "starts_relaxed": {"by the learned potential": 20, "by DFT": 8}, "in_ωB97X-D3(BJ)": {"parts": [{"part": "Zr", "count": 1, "Hirshfeld_charge_e": 0.32, "Hirshfeld_spin": 0.82}, {"part": "GeH3", "count": 1, "distances_Å": {"Zr–Ge": 2.732}, "Hirshfeld_charge_e": -0.38, "Hirshfeld_spin": 0.07}, {"part": "Cl", "count": 2, "distances_Å": {"Zr–Cl": 2.409}, "Hirshfeld_charge_e": -0.3, "Hirshfeld_spin": 0.03}, {"part": "Cl", "count": 1, "distances_Å": {"Zr–Cl": 2.425}, "Hirshfeld_charge_e": -0.33, "Hirshfeld_spin": 0.05}], "angles_degrees": {"Cl–Zr–Cl": [107, 129], "Cl–Zr–Ge": [98, 118]}, "zero_point_energy_eV": 0.687, "harmonic_wavenumbers_cm⁻¹": "41 58 77 81 84 109 224 310 325 331 350 368 828 909 914 2009 2032 2039", "atoms_Å": "Zr 0.000 0.000 0.000; Ge -1.585 0.783 2.083; H -0.915 1.198 3.434; H -2.497 2.017 1.799; H -2.626 -0.275 2.567; Cl 1.109 2.100 -0.405; Cl 0.901 -2.008 0.980; Cl -1.086 -0.635 -2.073"}}], "notes_on_the_results": {"doubts": ["The methods disagree on the spin of ZrCl3⁻: the triplet is lower in PBE0-D3(BJ), by up to 0.02 eV. The relaxed ZrCl3⁻ is taken as the singlet in every method.", "In the reference determinant of B2GP-PLYP-D3(BJ), ZrCl3⁻ is a mixture of spins (⟨S²⟩ is 0.62, against 0.00 for a pure singlet), which makes B2GP-PLYP-D3(BJ) less sure."]}, "run_times": ["ωB97X-D3(BJ) relaxations of a neutral species, with its vibrations, and its single points in four functionals and with spin–orbit coupling, and its ions at that structure, its Hartree–Fock orbitals and its dipole in small fields, in PySCF (8 atoms): 663 s on 8 vCPUs (AMD EPYC).", "CCSD(T) in a quadruple-zeta basis, in PySCF, 6 runs (8 atoms): 504 to 6,256 s each on 32 vCPUs (AMD EPYC, Intel Xeon).", "search over the ions' shapes, conformers and spins, with the learned potential OrbMol-v2, 3 runs (4 to 8 atoms): 16 to 28 s each on 4 vCPUs (AMD EPYC).", "ωB97X-D3(BJ) relaxations of a cation, with its vibrations, and its single points in four functionals and with spin–orbit coupling, in PySCF (8 atoms): 1,596 s on 8 vCPUs (AMD EPYC).", "ωB97X-D3(BJ) relaxations of an anion, with its vibrations, and its single points in four functionals and with spin–orbit coupling, in PySCF (8 atoms): 1,485 s on 8 vCPUs (AMD EPYC).", "ωB97X-D3(BJ) relaxations of a cation, with its vibrations, and its single points in four functionals and with spin–orbit coupling, in PySCF, 4 runs (1 to 8 atoms): 14 to 595 s each on 4 vCPUs (AMD EPYC).", "ωB97X-D3(BJ) relaxations of a neutral species, with its vibrations, and its single points in four functionals and with spin–orbit coupling, and its ions at that structure, its Hartree–Fock orbitals and its dipole in small fields, in PySCF, 3 runs (1 to 4 atoms): 20 to 479 s each on 4 vCPUs (AMD EPYC).", "CCSD(T) in a quadruple-zeta basis, in PySCF, 7 runs (4 to 7 atoms): 79 to 1,727 s each on 16 vCPUs (AMD EPYC, Intel Xeon).", "ωB97X-D3(BJ) relaxations of an anion, with its vibrations, and its single points in four functionals and with spin–orbit coupling, in PySCF, 3 runs (1 to 4 atoms): 13 to 1,141 s each on 4 vCPUs (AMD EPYC).", "CCSD(T) in a quadruple-zeta basis, in PySCF, 6 runs (1 to 4 atoms): 6 to 35 s each on 4 vCPUs (AMD EPYC).", "search over shapes, conformers and spins, with the learned potential OrbMol-v2 (7 atoms): 21 s on 4 vCPUs (AMD EPYC).", "ωB97X-D3(BJ) relaxations of a neutral species, with its vibrations, and its single points in four functionals and with spin–orbit coupling, in PySCF (7 atoms): 954 s on 4 vCPUs (AMD EPYC)."]}